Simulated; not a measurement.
{"formula": "Zn2Ni3O8", "space_group": "P6_3mc", "property": "phonon spectrum", "method": {"name": "harmonic phonons by finite displacements in r²SCAN+U", "program": "The DFT code for the forces and phonopy 4.13 for the interpolation, with our own scripts for the force constants and sums", "known_error": "In our tests of r²SCAN on insulators without moments, the highest optical frequency at Γ, without any longitudinal shift, was typically 1.3% from the measured one (91 crystals) and the entropy at 298 K 1.2% (62), with nine in ten within about 6 and 4%, but one soft polar mode was 30% too low."}, "notes": ["The force constants are from frozen waves at 4 distinct wavevectors, on a superlattice that is at least 11 Å across.", "The LO–TO splitting is from Born charges and ε∞ found by perturbation theory with r²SCAN+U.", "The sums over the modes are given whether or not the crystal survives to each temperature, and leave out anharmonicity and thermal expansion.", "An instability between the calculated wavevectors could be missed, as could a weak one to a uniform strain.", "The Debye temperature is that of a Debye spectrum with the same mean frequency, and can lie far from the usual one, which rests on the sound waves.", "The dispersion's lines are in the reciprocal axes of the conventional cell, and run from Γ up to the wave that doubles the primitive cell. A point with * is interpolated, which is least sure for the lowest branches, and can make a real mode imaginary. At ζ = 0 the longitudinal modes have their shift for that direction.", "The remaining notes are on the crystal's structure and ground state.", "In a compound of low-spin Fe, Co or Ni without moments, the gap in r²SCAN+U can be too wide as well as too narrow."], "caution": "The crystal's structure or ground state is in some doubt; see the notes after the results.", "values": {"has_imaginary_modes": false, "highest_frequency_cm-1": 742, "optical_frequencies_at_gamma_cm-1": [83, 83, 130, 137, 137, 151, 177, 177, 181, 191, 191, 203, 203, 213, 218, 239, 247, 254, 254, 261, 261, 278, 278, 304, 304, 381, 384, 399, 399, 399, 399, 432, 432, 439, 439, 457, 458, 467, 468, 487, 487, 492, 492, 502, 512, 518, 518, 524, 524, 550, 550, 551, 551, 553, 561, 562, 563, 588, 588, 591, 591, 636, 636, 639, 639, 639, 643, 678, 678, 684, 684, 687, 693, 733, 742], "frequencies_at_zone_boundary_cm-1": {"A": [52, 52, 52, 52, 103, 103, 150, 150, 159, 159, 159, 159, 198, 198, 198, 198, 240, 240, 243, 243, 260, 260, 260, 260, 288, 288, 288, 288, 383, 383, 399, 399, 399, 399, 436, 436, 436, 436, 461, 461, 467, 467, 489, 489, 489, 489, 510, 510, 521, 521, 521, 521, 550, 550, 550, 550, 558, 558, 563, 563, 589, 589, 589, 589, 638, 638, 638, 638, 641, 641, 681, 681, 681, 681, 695, 695, 741, 741], "M": [99, 107, 111, 118, 133, 145, 147, 157, 161, 164, 166, 176, 187, 192, 197, 205, 218, 226, 227, 242, 274, 281, 287, 295, 295, 295, 315, 319, 321, 324, 335, 339, 381, 382, 419, 424, 432, 433, 442, 446, 492, 493, 494, 496, 496, 499, 510, 511, 535, 539, 546, 546, 557, 559, 567, 569, 574, 577, 587, 598, 600, 601, 607, 611, 624, 624, 629, 631, 649, 649, 656, 656, 660, 665, 689, 707, 720, 721], "L": [104, 104, 114, 114, 140, 140, 151, 151, 154, 154, 176, 176, 191, 191, 201, 201, 225, 225, 232, 232, 276, 276, 292, 292, 295, 295, 320, 320, 321, 321, 337, 337, 382, 382, 421, 421, 433, 433, 444, 444, 492, 492, 495, 495, 497, 497, 511, 511, 537, 537, 546, 546, 558, 558, 568, 568, 575, 575, 591, 591, 599, 599, 610, 610, 626, 626, 628, 628, 651, 651, 658, 658, 662, 662, 698, 698, 720, 720]}, "dispersion_cm-1": {"(ζ, 0, 0)": {"ζ = 0": [0, 0, 0, 83, 83, 130, 137, 137, 151, 177, 177, 181, 191, 195, 203, 203, 213, 218, 239, 247, 254, 254, 261, 262, 278, 278, 304, 304, 381, 384, 399, 399, 399, 400, 432, 432, 439, 439, 457, 458, 467, 468, 487, 487, 492, 492, 502, 512, 518, 518, 524, 544, 550, 550, 551, 552, 553, 561, 562, 563, 588, 591, 591, 635, 636, 639, 639, 639, 641, 643, 678, 684, 684, 687, 692, 693, 733, 742], "ζ = 1/4*": [51, 68, 108, 109, 124, 133, 134, 146, 151, 174, 176, 187, 191, 192, 198, 205, 208, 224, 235, 243, 245, 247, 259, 264, 301, 303, 307, 318, 361, 362, 365, 367, 386, 389, 427, 432, 434, 438, 446, 451, 481, 483, 491, 494, 495, 496, 502, 504, 526, 533, 547, 549, 549, 554, 558, 561, 565, 568, 570, 572, 588, 591, 609, 627, 631, 632, 636, 638, 640, 645, 668, 671, 673, 684, 688, 699, 728, 730], "ζ = 1/2": [99, 107, 111, 118, 133, 145, 147, 157, 161, 164, 166, 176, 187, 192, 197, 205, 218, 226, 227, 242, 274, 281, 287, 295, 295, 295, 315, 319, 321, 324, 335, 339, 381, 382, 419, 424, 432, 433, 442, 446, 492, 493, 494, 496, 496, 499, 510, 511, 535, 539, 546, 546, 557, 559, 567, 569, 574, 577, 587, 598, 600, 601, 607, 611, 624, 624, 629, 631, 649, 649, 656, 656, 660, 665, 689, 707, 720, 721]}, "(ζ, ζ, 0)": {"ζ = 0": [0, 0, 0, 83, 83, 130, 137, 137, 151, 177, 177, 181, 191, 195, 203, 203, 213, 218, 239, 247, 254, 254, 261, 262, 278, 278, 304, 304, 381, 384, 399, 399, 399, 400, 432, 432, 439, 439, 457, 458, 467, 468, 487, 487, 492, 492, 502, 512, 518, 518, 524, 544, 550, 550, 551, 552, 553, 561, 562, 563, 588, 591, 591, 635, 636, 639, 639, 639, 641, 643, 678, 684, 684, 687, 692, 693, 733, 742], "ζ = 1/3*": [107, 107, 114, 142, 145, 145, 150, 155, 158, 158, 177, 177, 190, 190, 190, 207, 234, 234, 239, 239, 246, 246, 275, 278, 311, 311, 323, 323, 342, 342, 343, 349, 363, 363, 404, 407, 420, 428, 443, 443, 493, 493, 498, 498, 502, 505, 514, 514, 540, 540, 553, 553, 558, 558, 562, 572, 578, 585, 592, 592, 594, 602, 611, 611, 624, 624, 637, 637, 643, 648, 652, 652, 658, 667, 691, 691, 719, 719], "ζ = 1/2": [99, 107, 111, 118, 133, 145, 147, 157, 161, 164, 166, 176, 187, 192, 197, 205, 218, 226, 227, 242, 274, 281, 287, 295, 295, 295, 315, 319, 321, 324, 335, 339, 381, 382, 419, 424, 432, 433, 442, 446, 492, 493, 494, 496, 496, 499, 510, 511, 535, 539, 546, 546, 557, 559, 567, 569, 574, 577, 587, 598, 600, 601, 607, 611, 624, 624, 629, 631, 649, 649, 656, 656, 660, 665, 689, 707, 720, 721]}, "(0, 0, ζ)": {"ζ = 0": [0, 0, 0, 83, 83, 130, 137, 137, 153, 177, 177, 181, 191, 191, 203, 203, 218, 239, 247, 248, 254, 254, 261, 261, 278, 278, 304, 304, 381, 384, 399, 399, 399, 399, 432, 432, 439, 439, 458, 462, 467, 468, 487, 487, 492, 492, 509, 512, 518, 518, 524, 524, 550, 550, 551, 551, 553, 561, 562, 565, 588, 588, 591, 591, 636, 636, 639, 639, 639, 643, 678, 678, 684, 684, 693, 697, 739, 742], "ζ = 1/4*": [26, 26, 55, 73, 73, 128, 145, 145, 152, 163, 172, 172, 193, 193, 202, 202, 229, 240, 246, 246, 256, 256, 262, 262, 280, 280, 299, 299, 382, 384, 399, 399, 399, 399, 433, 433, 438, 438, 459, 462, 467, 467, 487, 487, 491, 491, 509, 511, 519, 519, 523, 523, 550, 550, 551, 551, 555, 560, 562, 565, 588, 588, 591, 591, 636, 636, 639, 639, 640, 643, 679, 679, 683, 683, 694, 697, 740, 742], "ζ = 1/2": [52, 52, 52, 52, 103, 103, 150, 150, 159, 159, 159, 159, 198, 198, 198, 198, 240, 240, 243, 243, 260, 260, 260, 260, 288, 288, 288, 288, 383, 383, 399, 399, 399, 399, 436, 436, 436, 436, 461, 461, 467, 467, 489, 489, 489, 489, 510, 510, 521, 521, 521, 521, 550, 550, 550, 550, 558, 558, 563, 563, 589, 589, 589, 589, 638, 638, 638, 638, 641, 641, 681, 681, 681, 681, 695, 695, 741, 741]}}, "density_of_states": {"bin_width_cm-1": 40, "percent_of_modes": [0, 1, 4, 6, 8, 6, 5, 5, 5, 4, 5, 3, 10, 8, 9, 8, 7, 4, 2]}, "mean_frequency_cm-1": 420, "mean_frequency_by_element_cm-1": {"Zn": 193, "Ni": 364, "O": 499}, "debye_temperature_of_the_mean_frequency_K": 807, "widest_gap_cm-1": 11, "branch_groups": [{"branches": 76, "range_cm-1": [0, 707], "kinetic_energy_percent": {"O": 61, "Ni": 24, "Zn": 16}}, {"branches": 2, "range_cm-1": [718, 742], "kinetic_energy_percent": {"O": 94}}], "zero_point_energy_meV_per_atom": 78.2, "vibrational_free_energy_meV_per_atom": {"50 K": 78, "100 K": 77, "200 K": 71, "298 K": 59, "600 K": -12, "1000 K": -161}, "vibrational_entropy_J_per_K_mol_atoms": {"50 K": 0.6, "100 K": 2.9, "200 K": 9.0, "298 K": 15.1, "600 K": 29.4, "1000 K": 41.4}, "isochoric_heat_capacity_J_per_K_mol_atoms": {"50 K": 1.6, "100 K": 5.5, "200 K": 12.8, "298 K": 17.5, "600 K": 22.6, "1000 K": 24.1}, "isochoric_specific_heat_at_298_K_J_per_g_K": 0.524, "mean_on_site_force_constant_N_per_m": {"Zn": 181, "Ni": 555, "O": 258}, "rms_displacement_along_one_axis_at_298_K_Å": {"Zn": 0.073, "Ni": 0.056, "O": 0.072}, "rms_displacement_along_one_axis_at_0_K_Å": {"Zn": 0.04, "Ni": 0.033, "O": 0.051}, "rms_displacement_by_axis_at_298_K_Å": {"Zn": {"c": 0.079, "perpendicular to c": 0.069}, "Ni": {"c": 0.063, "perpendicular to c": 0.051}, "O": {"c": 0.078, "perpendicular to c": 0.068}}}, "structure": {"cell": {"a": 5.658, "c": 9.08}, "sites": [["Zn", "2b", "1/3", "2/3", 0], ["Zn", "2b", "1/3", "2/3", 0.384], ["Ni", "6c", 0.1647, 0.8353, 0.6728], ["O", "2a", 0, 0, 0.0706], ["O", "2b", "1/3", "2/3", 0.7782], ["O", "6c", 0.1554, 0.8446, 0.2786], ["O", "6c", 0.4813, 0.5187, 0.5554]], "relaxed_in": "r²SCAN+U (U = 2.4 eV on Ni)", "starting_structure": "a calculated one from the Alexandria database"}, "ground_state": {"method": "r²SCAN+U", "program": "dft", "energy_above_hull_meV_per_atom": 104, "magnetic_order": "none"}, "notes_on_the_results": {"notes": ["The optical frequencies at Γ are without the shift of the longitudinal modes, which takes none above the highest.", "The zone's boundary is listed only where a wave doubles the cell. The softest mode there has 42% of its kinetic energy on Ni, 29% on O and 29% on Zn, and moves the atoms mostly perpendicular to c.", "The remaining notes are on the crystal's structure and ground state.", "Another structure of this formula, one from the Materials Project in space group C2/m, lies 22 meV per atom below the crystal."]}, "run_times": {"this_property": ["r²SCAN+U single point, 77 runs: from 21 s (26 atoms, 384 k-points) to 2.9 min (52 atoms, 192 k-points) on 16 vCPUs (AMD EPYC), summing to 2.5 h.", "r²SCAN+U DFPT permittivity and Born charges with their ground state (26 atoms, 196 k-points, further k-points of its own for the field's response): 1.7 min on 16 vCPUs (AMD EPYC).", "phonopy, phonon spectrum and thermal properties from given force constants (26 atoms): 6 s on 4 vCPUs (AMD EPYC).", "phonopy, phonon density of states from given force constants (26 atoms): 3 s on 4 vCPUs (AMD EPYC).", "phonopy, phonon dispersion from given force constants (26 atoms): 2 s on 4 vCPUs (AMD EPYC).", "Together these used 40 vCPU-hours."]}}